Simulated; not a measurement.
{"formula": "CaCu2Sn2", "space_group": "C2/m", "property": "surface energy and work function", "of": {"face": "(1 0 0)", "termination": "half a plane of Ca, with Sn at 1.50 Å beneath it as cut"}, "method": {"name": "r²SCAN on a slab", "program": "dft", "known_error": "In our r²SCAN tests, work functions were 0.2 eV too low on average and up to 0.7 (37 faces of 16 crystals), and five elements' mean surface energies within 21% of measurement; compounds' are untested."}, "notes": ["The surface stress is rough: in our test on one face of a metal, it went from 0.8 to 1.9 N/m with the mesh and the thickness.", "The cut leaves half of one plane on each side, and a face that ends in a whole plane can have very different values.", "The cut breaks 19.8 Ca–Sn (3.43 to 3.62 Å), 14.9 Ca–Cu (3.12 to 3.27 Å) and 5.0 Sn–Sn (3.00 Å) bonds per nm², for the two new faces together.", "The slab is bare and stoichiometric. A learned potential (PET-OMat) chose its cut and starting positions, from which r²SCAN relaxed it. A reconstruction may have been missed, and no other thickness was tried.", "The values leave out spin–orbit coupling."], "caution": "The crystal's structure or ground state is in some doubt; see the notes after the results.", "structure": {"cell": {"a": 10.97, "b": 4.2, "c": 4.806, "beta": 107.44}, "sites": [["Ca", "2a", 0, 0, 0], ["Cu", "4i", 0.2613, 0, 0.8656], ["Sn", "4i", 0.3571, 0, 0.4301]], "relaxed_in": "r²SCAN", "starting_structure": "a calculated one from the Materials Project", "slab": {"atoms": 30, "thickness_A": 15.7, "surface_cell": {"a": 4.81, "b": 8.4, "gamma": 90.0}}}, "values": {"surface_energy_J_per_m2": 0.79, "work_function_eV": 2.53, "tensile_surface_stress_averaged_over_directions_N_per_m": -0.5, "outer_atoms_move_out_from_slab_middle_A": {"Ca": -0.51}}, "ground_state": {"method": "r²SCAN", "program": "dft", "energy_above_hull_meV_per_atom": 0, "magnetic_order": "none"}, "notes_on_the_results": {"notes": ["Another cut of this face gives 0.8 J/m², as the mean of its two sides.", "The remaining notes are on the crystal's structure and ground state.", "Learned potentials relaxed some other structures of this formula and put them higher, and DFT didn't calculate them, so one may still be lower."]}, "run_times": {"this_property": ["The learned potential PET-OMat, first guess at the structure, which DFT may not use (5 atoms): 9 s on 4 vCPUs (AMD EPYC).", "The learned potential PET-OMat, screening and relaxations of candidate slabs, 3 runs (at most 112 atoms): from 29 s (1 face) to 2.8 min (14 faces) on 16 vCPUs (AMD EPYC), summing to 3.9 min.", "r²SCAN relaxation in a fixed cell, 4 runs (cell with vacuum): from 44 s (15 atoms, 72 k-points, 5 steps) to 55 s (30 atoms, 40 k-points, 4 steps) on 16 vCPUs (AMD EPYC), summing to 3.5 min.", "r²SCAN single point, 8 runs: from 15 s (5 atoms, 2,028 k-points) to 99 s (30 atoms, 84 k-points, cell with vacuum) on 16 vCPUs (AMD EPYC), summing to 6.4 min.", "Together these used 3.7 vCPU-hours.", "These runs were for 4 cuts of its faces together."]}}